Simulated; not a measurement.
{"formula": "Sc", "space_group": "P6_3/mmc", "property": "relaxed structure and ground state", "method": {"name": "MS2", "program": "VASP 6.6.1", "in_general": "The crystal is relaxed with density functional theory in VASP, a plane-wave PAW code, using MS2, a meta-GGA functional, with spin. DFT starts from a learned potential's guess (PET-MAD or PET-OMat) where that lies near the starting structure, and from the starting structure too where the guess goes far. A few collinear magnetic orders are tried wherever a moment survives, and the relaxation keeps the starting symmetry unless such an order lowers it. All this is at 0 K, for perfectly ordered crystals, without zero-point energy, spin–orbit coupling, a Hubbard U or long-range dispersion forces. VASP gives the energies, forces and stresses, and our own optimiser moves the atoms and the cell, with the stress corrected for the finite cutoff. In our tests, runs on one structure settled in states up to 0.17 eV per atom apart, and volumes were up to 8% too small.", "caveats": ["In our tests on magnetic metals, MS2's runs in VASP on one structure settled in states up to 0.17 eV per atom apart."]}, "values": {"volume_Å3_per_atom": 24.81, "density_g_per_cm3": 3.01, "formation_energy_eV_per_atom": 0.0, "band_gap_eV": 0.0, "magnetic_order": "ferromagnetic", "net_spin_moment_μB_per_formula_unit": 0.59, "largest_atomic_spin_moment_μB": 0.39}, "structure": {"cell": {"a": 3.286, "c": 5.307}, "sites": [["Sc", "2c", "1/3", "2/3", 0.25]], "relaxed_in": "MS2", "starting_structure": "a measured one from the Crystallography Open Database", "before_relaxation": {"space_group": "P6_3/mmc", "cell": {"a": 3.309, "c": 5.268}, "sites": [["Sc", "2c", "1/3", "2/3", 0.25]]}}, "measured": ["Measured at an unlisted temperature: a = 3.309 Å and c = 5.268 Å (Saw et al., Physical Review B, 1983; COD 9011704). The relaxed volume is 0.7% smaller."], "notes_on_the_results": {"notes": ["Relaxed Sc: space group P6_3/mmc, 2 atoms in the primitive cell, 24.81 Å³ per atom, 3.01 g/cm³", "Neighbours: Sc has 12 Sc (6 at 3.26 and 6 at 3.29 Å) [anticuboctahedron].", "Formation energy: 0.000 eV per atom, from hcp Sc (space group P6_3/mmc, ferromagnetic in MS2, unlike the real metal).", "Magnetism: ferromagnetic, with a net moment of 0.59 μB per formula unit (μ₀M = 0.278 T). The moments within atomic spheres, whose radii are about 0.4 of each atom's shortest bond and so grow with it, are Sc 0.39 μB.", "This is the lowest state found from seven collinear starts. On the structure relaxed from parallel spins, rougher runs with fewer k-points give the states these energies in meV per Sc, by the share of Sc–Sc pairs that are opposed: parallel, 0; half at 3.26 Å (0.3 μB on Sc), +11.0; all at 3.26 Å (0.2 μB on Sc), +19.7; no moments, +29. With each relaxed and with the full k-points, the best other state lies 10.6 meV per Sc higher.", "Band gap (MS2): none, so it is a metal. The density of states at the Fermi level, averaged over about 0.1 eV, is 1.07 per eV per atom. Its spin polarisation is 28%, in favour of the minority spin."]}, "run_times": {"this_calculation": ["VASP, MS2 single point, 8 runs (light settings): from 23 s (2 atoms, 1,008 k-points) to 6.6 min (4 atoms, 504 k-points, spin-polarised) on 4 vCPUs, summing to 16 min.", "VASP, MS2 single point (4 atoms, 576 k-points, spin-polarised, light settings): 2.3 min on 16 vCPUs (AMD EPYC).", "The learned potential PET-OMat, finite-difference Hessian to precondition DFT's relaxation, 5 runs: from 8 s (2 atoms) to 15 s (4 atoms) on 4 vCPUs, summing to 57 s.", "VASP, MS2 relaxation (2 atoms, 1,152 k-points, spin-polarised, 4 steps): 3.2 min on 4 vCPUs (Intel Xeon).", "VASP, MS2 relaxation, 4 runs (spin-polarised): from 1.9 min (4 atoms, 243 k-points, 4 steps) to 7.6 min (4 atoms, 1,280 k-points, 3 steps) on 16 vCPUs (AMD EPYC), summing to 16 min.", "VASP, MS2 single point with band energies (2 atoms, 2,560 k-points, bands at 188 k-points, spin-polarised): 1.7 min on 16 vCPUs (AMD EPYC).", "Together these used 6.6 vCPU-hours."]}}